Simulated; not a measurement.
{"reaction": "CuCl(CNMe) → CuCl + CNMe", "what": "Loss of CNMe from chloro(methyl isocyanide)copper as a neutral molecule, in the gas", "ligands": {"CNMe": "methyl isocyanide"}, "about": "Each species is calculated as one uncharged molecule in vacuum, in its lowest form found, whatever its form in a real solid, liquid or vapour. Molecules are chosen to fill series, and some have never been made.", "series": ["Loss of CNMe from MCl(CNMe) as a neutral molecule, in the gas", "Loss of L from CuClL as a neutral molecule, in the gas", "Loss of CNMe from Cu(CNMe)Z as a neutral molecule, in the gas"], "method": {"program": "The DFT code, in Gaussian basis sets, with all electrons and scalar relativity (X2C).", "structures": "Shapes, conformers and spins were searched with the learned potential OrbMol-v2. The lowest few of each spin were then relaxed in PBE0-D3(BJ), which also gave the harmonic vibrations. That used x2c-TZVPPall on C and H, and the energies' basis on other atoms.", "energies": "Single points on those structures, each with a search for lower electronic states, in x2c-TZVPPall (quadruple zeta from K on) with added diffuse functions, and with no counterpoise correction. Open shells are unrestricted, and so is a singlet where that lowers it. Each species has the spin that is lowest in ωB97M-V, which is the main method. ωB97M(2) is a double hybrid. Its second-order term can fail badly for a partly filled d shell, above all in the first row.", "CCSD(T)": "On restricted Hartree–Fock orbitals, in x2c-TZVPPall, plus MP2's change on going to x2c-QZVPPall with added diffuse functions. Hf to Hg instead have cc-pwCVTZ-PP and cc-pwCVQZ-PP, with core potentials. The valence is correlated, with any shells just under it, and the rest is frozen. It isn't extrapolated to a complete basis.", "thermal_terms": "An ideal gas at 1 bar, of rigid rotors with PBE0-D3(BJ)'s unscaled harmonic vibrations. The entropy of modes under about 100 cm⁻¹ is damped by Grimme's formula. Only one conformer counts, so entropies and free energies of floppy molecules are rough. All the methods share these terms, and the spin–orbit shift.", "charges_and_bond_orders": "Intrinsic charges and spin populations come from the DFT code's own form of intrinsic atomic orbitals, and bond orders are Wiberg–Mayer indices in similar orbitals.", "spin_orbit_coupling": "Only degenerate radicals' first-order lowering is counted, from their PBE0 orbitals, or for a free atom from the DFT code's built-in PBE atom."}, "check_against_measurements": "On 25 measured binding enthalpies of neutral ligands (mostly CO on transition metals, and amines and ethers on group 13), ωB97M-V is off by a mean of 13 kJ/mol (12%), and misses the marks that were set beforehand. Its changes between like molecules are 52% off, and 23 of the 27 clear ones have the right sign. The other methods' mean errors are PBE0-D3(BJ) 14% (a miss), r²SCAN-D4 17% (a miss), ωB97M(2) 27% (a miss), CCSD(T) 9.9% on 18. CCSD(T)'s leaves out 2 cases with a free Cu atom or opposed spins, withheld by a rule made after this check showed that such values can be far off.", "check_of_the_search": "Of 139 random reactions that were searched again, with 2.5 times the effort and other random starts, 0 of 263 species and 2 of 32 saddles came out over 4 kJ/mol lower. The largest fall in a barrier was 41 kJ/mol (13%). The reaction enthalpies moved by a mean of 0.1 kJ/mol (0.04%). That leaves out 1 whose repeat hadn't ended.", "doubts": ["Some of these results are doubtful; see the notes after them."], "products_less_reactants": {"enthalpy_at_298_K_kJ_per_mol": {"ωB97M-V": 201.6, "PBE0-D3(BJ)": 221.0, "r²SCAN-D4": 257.7, "ωB97M(2)": 242.0, "CCSD(T)": 231.7}, "agreement": "The 5 values agree on its sign. They span 56 kJ/mol, or 28% of ωB97M-V's.", "its_parts_kJ_per_mol": {"ωB97M-V electronic energy": 207.6, "spin–orbit shift": 0.0, "PBE0-D3(BJ) zero-point energy": -7.0, "heating to 298 K": 1.0}, "PBE0-D3(BJ)_entropy_at_298_K_J_per_mol_K": 148, "ωB97M-V_Gibbs_energy_at_1_bar_kJ_per_mol": {"298 K": 157, "500 K": 126, "700 K": 95}, "D3(BJ)_dispersion's_part_of_PBE0's_value_kJ_per_mol": 4.4}, "the_broken_bond_in_PBE0-D3(BJ)": {"ligand": "CNMe", "distances_Å": {"Cu–C": 1.803}, "bond_order": 0.59, "relaxed_force_constant_N_per_m": 244, "ligand's_intrinsic_charge_e": 0.07, "ligand's_Bader_charge_e": 0.07, "electronic_energy_to_part_the_unrelaxed_fragments_kJ_per_mol": 228, "their_relaxation_afterwards_kJ_per_mol": {"the rest": 0, "the ligand": 0}}, "ceilings_on_the_rate": {"method": "A rough ceiling, as no path was searched: the equilibrium constant, times the rate at which the two products would rejoin if every collision of hard spheres 5 Å across did so, and at most kT/h. A barrier to rejoining, a change of spin or the need to line up makes the real rate lower, perhaps by powers of ten. It's the forward rate alone, in the high-pressure limit, so a small molecule at a reactor's pressure can be far slower, and a surface far faster. The rates aren't checked against measurements, and an error of 10 kJ/mol changes one 8-fold at 300 °C. The methods share their entropies, whose error can be tenfold too, and isn't in the spread.", "200 °C": {"log10_of_the_rate_per_s": {"ωB97M-V": -4.5, "PBE0-D3(BJ)": -6.7, "r²SCAN-D4": -10.7, "ωB97M(2)": -9.0, "CCSD(T)": -7.8}, "spread_across_methods_in_powers_of_ten": 6.2, "in_ωB97M-V": {"set_by": "the products' parting", "ΔH_kJ_per_mol": 200, "log10_of_the_prefactor_of_exp(−ΔH/RT)_per_s": 17.6}}, "300 °C": {"log10_of_the_rate_per_s": {"ωB97M-V": -0.6, "PBE0-D3(BJ)": -2.4, "r²SCAN-D4": -5.8, "ωB97M(2)": -4.3, "CCSD(T)": -3.4}, "spread_across_methods_in_powers_of_ten": 5.1, "in_ωB97M-V": {"set_by": "the products' parting", "ΔH_kJ_per_mol": 199, "log10_of_the_prefactor_of_exp(−ΔH/RT)_per_s": 17.5}}, "400 °C": {"log10_of_the_rate_per_s": {"ωB97M-V": 2.1, "PBE0-D3(BJ)": 0.6, "r²SCAN-D4": -2.3, "ωB97M(2)": -1.1, "CCSD(T)": -0.3}, "spread_across_methods_in_powers_of_ten": 4.4, "in_ωB97M-V": {"set_by": "the products' parting", "ΔH_kJ_per_mol": 198, "log10_of_the_prefactor_of_exp(−ΔH/RT)_per_s": 17.4}}}, "species": [{"species": "CuCl(CNMe)", "name": "chloro(methyl isocyanide)copper", "formula": "C2H3ClCuN", "spin": "singlet", "starts_relaxed": {"by the learned potential": 48, "by DFT, until clearly higher": 3}, "in_PBE0-D3(BJ)": {"bonds_to_the_centre": [{"ligand": "Cl", "count": 1, "distances_Å": {"Cu–Cl": 2.069}, "bond_order": 0.49, "relaxed_force_constant_N_per_m": 229, "ligand's_intrinsic_charge_e": -0.69}, {"ligand": "CNMe", "count": 1, "distances_Å": {"Cu–C": 1.803}, "bond_order": 0.59, "relaxed_force_constant_N_per_m": 244, "ligand's_intrinsic_charge_e": 0.07}], "angles_degrees": {"C–Cu–Cl": [180]}, "centre's_charge_e": {"intrinsic": 0.62, "Bader": 0.58}, "dipole_moment_D": 10.06, "highest_filled_level_eV": -7.02, "orbital_gap_eV": 5.8, "zero_point_energy_kJ_per_mol": 128.4, "entropy_at_298_K_J_per_mol_K": 335, "strongest_harmonic_infrared_bands_[cm⁻¹,km/mol]": [[178, 15], [321, 35], [1448, 16], [1479, 28], [2329, 552]], "atoms_Å": "Cu 0.000 0.000 0.000; Cl -0.729 -0.459 1.881; C 0.636 0.401 -1.639; N 1.044 0.658 -2.691; C 1.541 0.972 -3.971; H 1.423 0.111 -4.628; H 0.989 1.818 -4.379; H 2.597 1.230 -3.898"}}, {"species": "CuCl", "name": "copper monochloride", "formula": "ClCu", "spin": "singlet", "spins_tried": ["singlet", "triplet"], "starts_relaxed": {"by the learned potential": 14, "by DFT, until clearly higher": 2}, "in_PBE0-D3(BJ)": {"bonds_to_the_centre": [{"ligand": "Cl", "count": 1, "distances_Å": {"Cu–Cl": 2.05}, "bond_order": 0.71, "relaxed_force_constant_N_per_m": 229, "ligand's_intrinsic_charge_e": -0.6}], "centre's_charge_e": {"intrinsic": 0.6, "Bader": 0.56}, "dipole_moment_D": 4.89, "highest_filled_level_eV": -7.52, "orbital_gap_eV": 4.52, "zero_point_energy_kJ_per_mol": 2.5, "entropy_at_298_K_J_per_mol_K": 237, "strongest_harmonic_infrared_bands_[cm⁻¹,km/mol]": [[414, 19]], "atoms_Å": "Cu 0.000 0.000 0.000; Cl -1.298 -1.571 -0.228"}}, {"species": "CNMe", "name": "methyl isocyanide", "formula": "C2H3N", "smiles": "[C-]#[N+]C", "spin": "singlet"}], "notes_on_the_results": {"doubts": ["ωB97M-V's reaction energy is 30 kJ/mol below CCSD(T)'s 238 (both electronic), so the main value is unsure."]}, "run_times": ["search over shapes, conformers and spins, with the learned potential OrbMol-v2, 3 runs (2 to 8 atoms): 15 to 39 s each on 4 vCPUs (AMD EPYC).", "PBE0-D3(BJ) relaxations and vibrations, in the DFT code, 3 runs (2 to 8 atoms): 20 to 221 s each on 4 vCPUs (AMD EPYC).", "single points in four functionals, with PBE0's charges and bond orders, in the DFT code, 3 runs (2 to 8 atoms): 32 to 79 s each on 4 vCPUs (AMD EPYC).", "CCSD(T) in a triple-zeta basis, and MP2 in a quadruple-zeta one, in the DFT code (8 atoms): 83 s on 8 vCPUs (AMD EPYC).", "CCSD(T) in a triple-zeta basis, and MP2 in a quadruple-zeta one, in the DFT code, 2 runs (2 to 6 atoms): 8 to 10 s each on 4 vCPUs (AMD EPYC).", "PBE0-D3(BJ) single points of the two unrelaxed fragments, in the DFT code (2 atoms): 13 s on 4 vCPUs (AMD EPYC)."]}